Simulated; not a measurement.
{"step": "cyclo[C(C(C)(CH3))CHCC(C)CHCH]* + O* → cyclo[C(C(C)(CH2))CHCC(C)CHCH]* + OH*", "face": "Ru(10-11)", "about": "Part of a network of reactions for the thermal atomic layer deposition of Ru on itself. The slab was cut from the crystal at rev-vdW-DF2's lattice (a = 2.711, c = 4.276 Å), and is 6.5 Å thick, with its lowest 50% of atoms held. In rev-vdW-DF2 its surface energy is 10% above that of the lowest face that was tried, (0001). In rev-vdW-DF2's tests of this slab with Cl, CO and an adatom, a finer k-mesh than the energies' moved an energy of adsorption by up to 0.02 eV (1.0%), a wider cell (where the site was the same) by 0.008 eV (0.4%), and more held layers by 0.09 eV (4.8%), where the percentages are of those energies' mean size.", "method": "Plane-wave PAW DFT in our DFT code. rev-vdW-DF2 made the structures and vibrations, from starts that learned potentials proposed, and r²SCAN+rVV10, optB88-vdW and RPBE are single points on those structures. optB88-vdW is close kin to rev-vdW-DF2, so their agreement shows little, and RPBE has no dispersion, so it binds large fragments too weakly. A star marks what is adsorbed. Each fragment is alone in its cell on a clean face, where a film that grows is crowded and rough. Energies are electronic, with no zero-point energy unless they say so. The slab is Ru96, with its lowest 48 atoms held, in a cell of 1.59 nm² by 25 Å, with a dipole correction. Its k-mesh is 2×2 shifted for structures and 2×2 shifted for energies, which are extrapolated from a Gaussian smearing of 0.2 eV. Each energy had a search for lower electronic states. rev-vdW-DF2's also tested for a magnet, and the other methods have spin only where it found one. Wavenumbers are with the slab held still, so by the reduced mass the stretch of a bond to one of its atoms is too low, by up to about half where that atom is much the lighter. Reactants and products are each at their lowest found, and apart, from runs that aren't among those timed here. Atoms count as bonded within 1.22 times the sum of their covalent radii plus 0.1 Å, and hollows of different stacking aren't told apart.", "search": "The learned potential PET-MAD began 18 scans and 40 guesses with the bonds half made, and refined the lowest, which it also tried at 24 other places. Another learned potential climbed from 32 copies of the lowest tops. DFT tried 4 of the lowest paths, and a lower one may exist. Moves between sites and conformers are taken to be faster than the step. One calculator jumped between all these structures, which is the likely cause of any warning on its trajectory's energy.", "known_errors": ["Against 15 barriers of small molecules on Ru, Rh, Ir and NiAl, derived from measurements (three are those of functionals that match molecular beams, one of them RPBE), the mean absolute error was 0.41 eV (46% of the mean size) in rev-vdW-DF2, 0.50 (55%) in r²SCAN+rVV10, 0.35 (39%) in optB88-vdW and 0.16 (18%) in RPBE. On average rev-vdW-DF2 put the 7 from the gas 0.56 eV (77%) too low, the 5 splittings on the surface 0.29 eV (31%) too low and the 3 recombinations 0.28 eV (22%) too high. In rev-vdW-DF2, 29 differences between them of over 0.2 eV (0.87 on average) were 58% off, and 86% had the right sign. So rev-vdW-DF2 missed our pass mark (0.2 eV and 25%, with differences under 50% off and 85% right in sign). RPBE met it. Trends between faces are barely tested. No measured case had a halogen, a precursor or a large ligand, or was on Mo or a silicide.", "A random 162 steps were searched again on PET-MAD alone, about three times as hard and from another seed. In rev-vdW-DF2 its top was over 0.1 eV lower (about 14% of a typical barrier) in 24, and that much higher in 11. Only 10 of the lower ones were converged saddles that lead to the products, and those were at most 0.5 eV lower.", "As a test of the program alone, VASP made r²SCAN+rVV10 single points on the same structures for 1099 steps of smaller fragments without spin. Its barriers differed from our DFT code's by a mean 0.004 eV (0.6% of their mean size), and by at most 0.03."], "outcome": "The top is a saddle that was converged on DFT's forces, with a negative curvature along its mode. DFT relaxations from its two sides gave the structures before and after it. Those could stop at 0.05 eV/Å, so either may be a shelf and no true minimum.", "top_above_the_reactants_eV": {"rev-vdW-DF2": 1.63, "r²SCAN+rVV10": 1.69, "optB88-vdW": 1.66, "RPBE": 1.77, "range": "0.14 eV, 8% of their mean size (0.06 eV without RPBE)"}, "reaction_energy_eV": {"rev-vdW-DF2": 0.64, "r²SCAN+rVV10": 0.55, "optB88-vdW": 0.71, "RPBE": 0.94, "range": "0.39 eV, 55% of their mean size (0.16 eV without RPBE)", "signs": "agree"}, "rates": {"about": "By transition-state theory, at kT/h over the highest in free energy of the top and the two sides, with no tunnelling, diffusion or count of equivalent paths. Where two fragments meet, a constant is per site, and is to be multiplied by both coverages. The adsorbate's atoms vibrate harmonically on a rigid slab, with imaginary modes and those under 50 cm⁻¹ raised to that, which understates the entropy of what is loosely bound.", "°C": [200, 300, 400], "forward": {"rev-vdW-DF2_zero_point_change_to_the_top_eV": -0.15, "rev-vdW-DF2_prefactor_over_the_top_at_300_°C_per_s": "3.1e+12", "log10_rate_constant_per_s": {"rev-vdW-DF2": [-3.3, -0.5, 1.4], "r²SCAN+rVV10": [-4.0, -1.1, 1.0], "optB88-vdW": [-3.6, -0.8, 1.2], "RPBE": [-4.9, -1.8, 0.4], "range": [1.6, 1.3, 1.0], "range_without_RPBE": [0.7, 0.6, 0.4]}}, "backward": {"rev-vdW-DF2_zero_point_change_to_the_top_eV": -0.08, "rev-vdW-DF2_prefactor_over_the_top_at_300_°C_per_s": "4.1e+12", "log10_rate_constant_per_s": {"rev-vdW-DF2": [3.0, 4.7, 5.9], "r²SCAN+rVV10": [1.4, 3.3, 4.7], "optB88-vdW": [3.4, 5.0, 6.2], "RPBE": [4.6, 6.0, 7.0], "range": [3.2, 2.7, 2.3], "range_without_RPBE": [2.0, 1.7, 1.5]}}}, "in_rev-vdW-DF2": {"apart": {"cyclo[C(C(C)(CH3))CHCC(C)CHCH]*": "C to 3 Ru; C to 1 Ru (×6); C to 2 Ru; C to 4 Ru", "O*": "O to 3 Ru", "cyclo[C(C(C)(CH2))CHCC(C)CHCH]*": "C to 3 Ru (×2); C to 1 Ru (×6); C to 2 Ru (×2)", "OH*": "O to 3 Ru"}, "along_the_path": {"before": {"eV_against_the_top_on_the_structures_mesh": -1.18, "parting_C9–H10_Å": 1.09, "forming_H10–O17_Å": 2.11, "bonded": "C to 3 Ru; C to 1 Ru (×6); C to 2 Ru; C to 4 Ru; O to 3 Ru"}, "top": {"eV_against_the_top_on_the_structures_mesh": 0.0, "parting_C9–H10_Å": 1.53, "forming_H10–O17_Å": 1.12, "bonded": "C to 3 Ru; C to 1 Ru (×6); C to 2 Ru; C to 4 Ru; O to 3 Ru"}, "after": {"eV_against_the_top_on_the_structures_mesh": -0.14, "parting_C9–H10_Å": 2.37, "forming_H10–O17_Å": 0.98, "bonded": "C to 3 Ru; C to 1 Ru (×6); C to 2 Ru; C to 4 Ru; O to 3 Ru"}}, "at_the_top": {"bonds_to_the_slab_Å": {"C1–Ru(s)": [1.99, 2.0, 2.14], "C2–Ru(s)": [2.14], "C3–Ru(s)": [2.11, 2.26], "C4–Ru(s)": [2.14], "C6–Ru(s)": [2.3], "C7–Ru(s)": [2.34], "C8–Ru(s)": [2.03, 2.1, 2.17, 2.41], "C13–Ru(s)": [2.39], "C15–Ru(s)": [2.31], "O17–Ru(s)": [2.07, 2.09, 2.28]}, "own_bonds_Å": {"C1–C2": 1.44, "C2–C3": 1.46, "C3–C4": 1.44, "C4–C6": 1.48, "C6–C7": 1.47, "C7–C8": 1.47, "C7–C9": 1.41, "C6–C13": 1.45, "C2–C15": 1.48, "C13–C15": 1.43}, "bader_charge_e": -2.16, "bader_charges_e": {"C1": -0.47, "C2": -0.07, "C3": -0.26, "C4": -0.11, "C6": -0.1, "C7": -0.03, "C8": -0.54, "C9": -0.15, "C13": -0.09, "C15": -0.1, "O17": -0.98}, "work_function_eV": {"clean": 5.2, "with_it": 4.69}, "d_band_centre_of_the_bonded_atoms_when_clean_eV": -1.38, "largest_move_of_a_slab_atom_Å": 0.19, "wavenumbers_cm-1": "922i 136 184 198 243 256 277 286 327 363 404 417 425 467 477 509 528 547 565 586 596 615 647 667 718 747 783 816 822 921 924 962 1009 1044 1121 1125 1183 1215 1237 1255 1280 1302 1350 1386 1405 1499 3007 3017 3064 3081 3104", "structure_Å": "C1 0.00 0.00 1.12; C2 -1.19 -0.52 1.74; C3 -1.42 -1.94 1.52; C4 -2.73 -2.47 1.84; H5 -2.79 -3.43 2.36; C6 -3.87 -1.55 2.04; C7 -5.11 -2.32 2.15; C8 -5.17 -3.17 0.96; C9 -6.14 -2.19 3.11; H10 -7.36 -1.93 2.21; H11 -6.02 -1.46 3.91; H12 -6.67 -3.11 3.38; C13 -3.62 -0.15 2.29; H14 -4.39 0.45 2.79; C15 -2.30 0.37 2.15; H16 -2.04 1.32 2.62; O17 -8.01 -2.06 1.31; Ru(s) -1.36 -0.72 -0.38; Ru(s) 0.41 1.40 -0.23; Ru(s) 1.27 -1.10 0.03; Ru(s) -0.48 -3.19 0.10; Ru(s) -3.10 -2.85 -0.24; Ru(s) -5.07 -1.17 0.12; Ru(s) -4.86 -4.89 -0.20; Ru(s) -6.94 -3.29 -0.01; Ru(s) -3.36 0.96 0.18; Ru(s) -7.71 -0.75 -0.27; Ru(s) -9.49 -2.83 -0.24"}}, "notes": ["Whatever has over nine atoms other than H is in a wider cell than the rest. Each energy is taken against its own cell's clean slab."], "run_times": ["a search for a fragment's poses with the learned potential PET-MAD (112 atoms): 925 s on 16 vCPUs (Intel Xeon).", "a search for a step's saddles with the learned potential PET-MAD (113 atoms): 1,512 s on 16 vCPUs (Intel Xeon).", "rev-vdW-DF2 search for a saddle and its ends in our DFT code, with the learned potential PET-MAD choosing the steps, 2 runs (113 atoms): 752 to 2,644 s each on 16 vCPUs (AMD EPYC, Intel Xeon).", "rev-vdW-DF2 relaxation of a slab in our DFT code (96 atoms): 107 s on 16 vCPUs (Intel Xeon).", "rev-vdW-DF2 single point on a slab in our DFT code, with a search for lower electronic states, 3 runs (96 to 113 atoms): 45 to 674 s each on 16 vCPUs (AMD EPYC, Intel Xeon).", "r²SCAN+rVV10 single point on a slab in our DFT code, with a search for lower electronic states, 2 runs (96 to 113 atoms): 422 to 572 s each on 16 vCPUs (Intel Xeon).", "optB88-vdW single point on a slab in our DFT code, with a search for lower electronic states, 2 runs (96 to 113 atoms): 58 to 103 s each on 16 vCPUs (AMD EPYC, Intel Xeon).", "RPBE single point on a slab in our DFT code, with a search for lower electronic states, 2 runs (96 to 113 atoms): 39 to 62 s each on 16 vCPUs (AMD EPYC).", "searches for saddles and their ends with a learned potential, and not DFT (113 atoms): 23 s on one shared H100.", "rev-vdW-DF2 force constants of an adsorbate by finite differences in our DFT code, 3 runs (113 atoms): 1,082 to 2,902 s each on 16 vCPUs (AMD EPYC, Intel Xeon)."]}